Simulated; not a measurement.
{"defect": "a vacancy of O", "passivant": "F", "place": "6.6 Å into the amorphous InGaZnO₄ from interface 1, amorphous InGaZnO₄ under amorphous SiO₂", "stack": "amorphous SiO₂ on amorphous InGaZnO₄ (model 2)", "series": ["the passivants of one O vacancy (at O110, a vacancy of O) in a stack of amorphous SiO₂ on amorphous InGaZnO₄ (model 2), by the passivant", "F at the O vacancy of amorphous InGaZnO₄ in a stack of amorphous SiO₂ on amorphous InGaZnO₄ (model 2), by its depth at interface 1, amorphous InGaZnO₄ under amorphous SiO₂"], "model": "The clean cell has 245 atoms and is 11.0 × 11.0 Å in the plane. It repeats 14 Å of amorphous InGaZnO₄ and 13 Å of amorphous SiO₂, with no vacuum. The periodic stack has 14 Å of amorphous InGaZnO₄ and 13 Å of amorphous SiO₂, with two abrupt interfaces and no hydrogen. Both glasses were melted and quenched together, with walls to keep their cations from mixing, on the learned potential NEP89, and then annealed on the learned potential PET-MAD, while a restraint kept the layers from polarising along the normal. This one was chosen from 8 that r²SCAN relaxed, by their energies, gaps, built-in fields and odd coordinations. r²SCAN aged it by keeping whichever of 280 local disturbances lowered it, and relaxed its atoms and its period at a fixed area. It is one model of many possible local structures.", "method": "Plane-wave PAW DFT in our DFT code, with waves that fade out about a cutoff of 510 eV and end at 561, the one k-point (¼, ¼, ¼) and 0.01 eV of Gaussian smearing. The meta-GGA r²SCAN and the screened hybrid HSE06 each relaxed all the atoms, at a fixed lattice. The learned potential PET-MAD, which knows no charge, relaxed 60 starts of the bare defect and 46 with the passivant, and proposed their forms. Rough neutral single points, and then the relaxed states' orbitals, suggested which charges could be stable with the Fermi level between about -0.2 and 2.9 eV on HSE06's scale below. No charge past ±4 was tried, nor past ±2 in a cell that differs from the clean one only by an O atom or an added H. r²SCAN relaxed the likeliest forms, and any that were built by rule, with the charge +2, +1, 0, −1 or −2 when bare and +1 or 0 with the passivant. In each charge that the bare defect or the passivated one held, it also relaxed any new form among the lowest two that another learned potential found from those forms and 32 or more distortions. For the bare and the passivated defect that search had two rounds, whose starts and forms are counted together, repeats included. The second had more and other distortions, and handed up to twice as many forms to r²SCAN. HSE06 relaxed the lowest of them, and further starts. Each charge's lowest state was then solved again with a free spin and a search for lower electronic states. A charge counts only if it stays at the defect, and its periodic images are removed by this study's own solution of Komsa and Pasquarello's model for layered dielectrics. The single points are only of the charges that HSE06 holds. So small a cell can't show a shallow level. A layer's band edges are calculated apart, in the same functional on a k-mesh, and lined up by the potential at its inner atoms. They are the bulk material's, and lack a thin layer's confinement, though a monolayer's are those of the lone sheet. A crystal's have r²SCAN's shift from spin–orbit coupling, which nothing else has, and a glass's lie in the tails of its bands. No energy has vibrations or temperature.", "known_errors": "Against 10 measured activation energies of H₂'s reaction with dangling bonds and of the H's loss, with zero-point terms, HSE06 was 0.35 eV off on average (16% of their size). That missed our marks, but beat predicting no change between like cases. The others' mean misses were: HISS 0.36 eV (17%), r²SCAN 0.39 eV (18%). At the Si and Ge of a channel, its barriers counted from H₂ in the gas were on average 0.33 eV too low (21%), and its energies to free an H atom 0.48 eV too high (18%). Some of the measured barriers count from H₂ dissolved in the oxide, which could move that first error by 0.1 eV (6%) either way. Those are all in Si, SiGe, SiC or SiO₂, and no other material's, passivant's or step's energy was checked. r²SCAN's anharmonic X–H stretches were on average 2.6% from 12 measured ones, some of them on free surfaces. That failed our check, as it did no better between like cases than predicting no change. Against 10 measured levels of dangling bonds at Si and SiC under SiO₂, HSE06 was 0.58 eV off on average (28% of the gap). That failed our check, as it did no better between like cases than predicting no change. On Si its +1/0 levels were on average 0.31 eV too low (28%), and its 0/−1 levels 0.13 eV too high (12%). On SiC those of a C adatom over a second-layer C, which may not be the measured centre, were 2.01 eV too high (62%). Against 46 measured levels of main-group defects in bulk crystals, placed in the middle of such stacks' channels, HSE06 gave a value for 43, and was 0.13 eV off on average (7% of the gap). That missed our marks, but beat predicting no change between like cases. Against 24 measured levels of transition metals placed likewise, HSE06 was 0.18 eV off on average (13% of the gap). That passed our check. Against 9 measured levels in insulators, which are less surely assigned, HSE06 gave a value for 7, and was 0.54 eV off on average (8% of the insulator's calculated gap), mostly too low. That missed our marks, but beat predicting no change between like cases. Against 36 measured valence offsets at insulators, HSE06 was 0.73 eV off on average (36% of their size), mostly too low. That missed our marks, but beat predicting no change between like cases. HSE06's isotropic hyperfine couplings were a median of 22% from 9 measured ones. That missed our marks, but beat predicting no change between like cases. This stack's HSE06 barrier for holes from amorphous InGaZnO₄ into amorphous SiO₂, as a mean over its interfaces, is 0.48 eV (30%) under one laboratory's measurement. A 4×4 k-mesh moved r²SCAN's formation energies of seven defects by up to 0.03 eV (about 1%) in a stack on Si that is 12 Å wide, and a Si vacancy's by 0.18 eV (about 5%) in one of 11 Å. The search for forms had one round unless the method says two, and it can miss a lower one, above all in a glass. After one round, a harder search put some charge over 0.1 eV lower in r²SCAN in 18 of 70 random defects, by 0.55 eV on average (19% of those formation energies) and up to 1.3. After two, a third round did so in 8 of 50 others, by 0.47 eV on average (23% of those formation energies) and up to 1.0. A state with fewer than two unpaired electrons had our DFT code's light search for lower electronic states, and its standard one lowered none of 180 such states. In 139 defects, VASP's r²SCAN levels on the same structures differed by 0.02 eV on average (0.8% of the first layer's HSE06 gap). In 73 cases drawn at random, a wider search from another seed found a passivated form over 0.1 eV lower in r²SCAN for 21, by up to 3.44 eV (74% of its binding energy). In 69 cases, VASP's r²SCAN binding energy on the same structures differed by 0.03 eV on average (0.5%).", "notes": ["The lone interstitial: In HSE06's charge −1 it brings the new bonds In23–F246, In24–O212, In29–O98, In30–F246 and Zn59–O77. Charge +2 and +1 is lower in part of the gap, with holes in a new bond between two of the stack's anions beside the F. At the valence edge only the ion is used, since such a glass can trap holes in that way by itself.", "Bare: In r²SCAN charge +2 lies 0.90 eV lower, by its relaxation alone, once the defect has moved to a site nearby, which isn't counted here.", "Bare: In charge +2 and 0 the atoms ended in different forms in HSE06 and r²SCAN, so part of their difference is one of structure.", "Bare: No vacancy was annealed. An ionic glass can close up around an ionised one, so charge +2 may reach lower forms, which would raise its levels. In two bulk cells of amorphous IGZO, anneals gained 0.5 to 0.9 eV, though much of that may have been the glass's own ageing.", "Bare: A level within about 1 eV of an edge of amorphous InGaZnO₄ may be that of a carrier which the glass traps by itself, beside the defect.", "With the passivant: Other charges were tried only in r²SCAN, which gave none that HSE06 took up. This cell can't show a shallow level.", "The interstitial F that some binding energies count from isn't at the named place in every charge. In HSE06 its charge −1 lies 4.6 Å into the amorphous InGaZnO₄."], "conventions": "Edges, levels and orbitals count from each functional's own valence edge of amorphous InGaZnO₄, where that layer comes nearest to the bare defect, though a lone interstitial inside that layer counts from the edge at its own place. A built-in field makes that edge vary with depth, which moves any energy that changes the charge. A binding energy is what it takes to remove the passivant, and a reaction energy is negative where passivation gives energy off. An energy at an edge or at mid-gap has the Fermi level there in amorphous InGaZnO₄, and each defect in its lowest held charge. Atoms keep their numbers in the clean stack, added ones follow those, and z runs across the layers. Each near atom is at its periodic image nearest the defect, so a bond may cross the cell's edge. An IAO charge is an atom's charge in our DFT code's intrinsic atomic orbitals.", "band_edges_eV": {"HSE06": {"amorphous InGaZnO₄": {"valence": 0.0, "conduction": 2.62}, "amorphous SiO₂": {"valence": -1.44, "conduction": 6.03}}, "HISS": {"amorphous InGaZnO₄": {"valence": 0.0, "conduction": 3.55}, "amorphous SiO₂": {"valence": -1.61, "conduction": 6.93}}, "TASK": {"amorphous InGaZnO₄": {"valence": 0.0, "conduction": 2.47}, "amorphous SiO₂": {"valence": -1.69, "conduction": 6.81}}, "r²SCAN": {"amorphous InGaZnO₄": {"valence": 0.0, "conduction": 1.51}, "amorphous SiO₂": {"valence": -1.44, "conduction": 4.92}}}, "binding_energy_eV": {"against a free F atom": {"with both in charge +1": {"HSE06": 6.16, "HISS": 6.27, "r²SCAN": 6.5}, "at the valence edge": {"HSE06": 3.62, "HISS": 3.08, "r²SCAN": 4.84}, "at mid-gap": {"HSE06": 4.93, "HISS": 4.86, "r²SCAN": 5.59}, "at the conduction edge": {"HSE06": 5.52, "HISS": 5.18, "r²SCAN": 6.11}}, "against interstitial F, as found at one place 7.0 Å into the amorphous InGaZnO₄": {"at the valence edge, with that as the fluoride ion": {"HSE06": 2.86, "r²SCAN": 2.85}, "at mid-gap, with that as the fluoride ion": {"HSE06": 2.86, "r²SCAN": 2.85}, "at the conduction edge, with that as the fluoride ion": {"r²SCAN": 2.62}}}, "reaction_energy_at_mid-gap_eV": {"exchanging atoms with F₂ molecules": {"HSE06": -4.15, "HISS": -4.21, "r²SCAN": -4.74}, "from HF, giving off 1/2 H₂": {"r²SCAN": -1.92}}, "effect on the gap of amorphous InGaZnO₄": {"bare, it has a deep level in the gap; with the passivant, it has the charge +1 across the gap, as a fixed charge or an ionised donor": ["HSE06", "HISS", "r²SCAN"]}, "lowest_held_charges_as_the_Fermi_level_rises_through_that_gap": {"bare": {"HSE06": ["+2", "0"], "HISS": ["+2", "0"], "TASK": ["+2", "0"], "r²SCAN": ["+2", "0"]}, "passivated": {"HSE06": ["+1"], "HISS": ["+1"], "r²SCAN": ["+1"]}}, "charge_transition_levels_eV": {"bare": {"+2/+1, which are never the lowest together in HSE06": {"HSE06": 2.55, "HISS": 3.19, "TASK": 1.84, "r²SCAN": 1.67}, "+2/0": {"HSE06": 2.26, "HISS": 2.83, "TASK": 1.51, "r²SCAN": 1.39}, "+1/0, which are never the lowest together in HSE06": {"HSE06": 1.98, "HISS": 2.46, "TASK": 1.19, "r²SCAN": 1.12}}, "passivated": "No deep level was found."}, "agreement_of_the_functionals": {"spread_of_the_binding_energy_at_mid-gap": "0.73 eV, or 15% of HSE06's binding energy", "all_give_the_reaction_with_the_elements_one_sign": true, "all_give_one_effect_on_the_gap": true}, "bare_at_mid-gap_in_HSE06": [{"charge": "+2", "net_spin_moment_mu_B": 0, "atoms": [{"atom": "Ga1", "bonds_angstrom": {"O88": 1.741, "O80": 1.755, "O214": 1.795}, "bond_angles_degrees": [109.6, 118.4, 131.1], "iao_charge": 0.98, "iao_charge_in_the_clean_stack": 1.02}, {"atom": "Ga4", "bonds_angstrom": {"O245": 1.802, "O208": 1.849, "O187": 1.872, "O239": 1.897}, "bond_angles_degrees": [87.0, 92.8, 102.1, 103.8, 129.9, 146.2], "iao_charge": 1.06, "iao_charge_in_the_clean_stack": 1.06}, {"atom": "Ga11", "bonds_angstrom": {"O77": 1.797, "O212": 1.873, "O191": 1.878, "O119": 1.966}, "bond_angles_degrees": [85.8, 98.0, 99.0, 99.3, 136.3, 149.2], "iao_charge": 1.08, "iao_charge_in_the_clean_stack": 1.08}, {"atom": "In25", "bonds_angstrom": {"O73": 2.063, "O239": 2.176, "O109": 2.184, "O115": 2.196, "O119": 2.296}, "iao_charge": 1.23, "iao_charge_in_the_clean_stack": 1.23}, {"atom": "In40", "bonds_angstrom": {"O215": 2.042, "O82": 2.113, "O122": 2.167, "O181": 2.185, "O78": 2.257}, "iao_charge": 1.24, "iao_charge_in_the_clean_stack": 1.24}, {"atom": "O214", "bonds_angstrom": {"Ga1": 1.795, "Zn57": 1.988, "Zn52": 1.992}, "bond_angles_degrees": [94.0, 113.5, 121.3], "iao_charge": -1.03, "iao_charge_in_the_clean_stack": -1.04}, {"atom": "Zn57", "bonds_angstrom": {"O214": 1.988, "O96": 1.991, "O85": 2.015, "O238": 2.023}, "bond_angles_degrees": [78.6, 87.2, 95.2, 109.0, 136.3, 136.5], "iao_charge": 1.52, "iao_charge_in_the_clean_stack": 1.52}, {"atom": "O88", "bonds_angstrom": {"Ga1": 1.741, "Zn51": 1.952}, "bond_angles_degrees": [113.9], "iao_charge": -1.02, "iao_charge_in_the_clean_stack": -1.1}], "distances_across_the_defect_angstrom": {"Ga4–In25": 3.58, "Ga4–Ga11": 3.81, "Ga1–Ga11": 3.9, "Ga11–In25": 3.93, "Ga1–Ga4": 4.13, "Ga1–In25": 4.24}, "new_bonds_angstrom": {"In40–O78": 2.26}, "broken_bonds_angstrom": {"In40–O214": 2.64, "Zn57–O88": 2.54}, "largest_move_of_a_host_atom_angstrom": {"within 5 Å": 0.54, "beyond": 0.39}, "included_correction_for_periodic_images_eV": 0.1}], "passivated_in_HSE06": [{"charge": "+1", "net_spin_moment_mu_B": 0, "atoms": [{"atom": "F246", "bonds_angstrom": {"Ga4": 1.972, "Ga1": 2.125, "In25": 2.286}, "bond_angles_degrees": [102.6, 120.5, 136.0], "iao_charge": -0.47}, {"atom": "In24", "bonds_angstrom": {"O181": 2.077, "O79": 2.154, "O76": 2.17, "O99": 2.216, "O122": 2.26, "O212": 2.435}, "iao_charge": 1.24, "iao_charge_in_the_clean_stack": 1.24}, {"atom": "O77", "bonds_angstrom": {"Ga11": 1.888, "Ga12": 1.902, "Ga1": 1.967}, "bond_angles_degrees": [106.1, 124.0, 129.9], "iao_charge": -0.77, "iao_charge_in_the_clean_stack": -0.82}, {"atom": "Zn48", "bonds_angstrom": {"O89": 1.902, "O111": 1.988, "O126": 2.007, "O107": 2.064}, "bond_angles_degrees": [74.3, 98.6, 100.4, 110.0, 128.4, 144.9], "iao_charge": 1.54, "iao_charge_in_the_clean_stack": 1.54}, {"atom": "O105", "bonds_angstrom": {"In32": 2.092, "In30": 2.109, "In27": 2.124}, "bond_angles_degrees": [95.2, 103.6, 159.4], "iao_charge": -0.89, "iao_charge_in_the_clean_stack": -0.92}, {"atom": "Zn55", "bonds_angstrom": {"O230": 1.951, "O215": 1.961, "O80": 1.976, "O179": 1.996}, "bond_angles_degrees": [83.9, 98.7, 107.4, 115.9, 122.9, 130.4], "iao_charge": 1.52, "iao_charge_in_the_clean_stack": 1.53}, {"atom": "O133", "bonds_angstrom": {"Ga3": 1.872, "Ga10": 2.041, "Ga2": 2.061, "Zn51": 2.163}, "bond_angles_degrees": [94.1, 94.4, 96.4, 112.5, 125.8, 129.5], "iao_charge": -0.87, "iao_charge_in_the_clean_stack": -0.96}], "new_bonds_angstrom": {"Ga1–O77": 1.97, "Ga1–F246": 2.12, "Ga2–O133": 2.06, "Ga4–F246": 1.97, "Ga11–O76": 2.05, "Ga17–O215": 2.13, "In24–O212": 2.43, "In25–F246": 2.29, "In40–O78": 2.3, "Zn55–O80": 1.98}, "broken_bonds_angstrom": {"In24–O77": 3.19, "Zn48–O105": 2.93, "Zn55–O133": 3.05}, "largest_move_of_a_host_atom_angstrom": {"within 5 Å": 1.29, "beyond": 0.77}, "included_correction_for_periodic_images_eV": -0.14, "near_atoms_angstrom": {"F246": [0.0, 0.0, 0.0], "Ga4": [1.49, 1.16, -0.58], "Ga1": [-1.9, 0.29, 0.91], "In25": [0.54, -2.02, -0.93], "O77": [-0.96, -0.84, 2.22], "O239": [2.15, -0.58, -1.31], "O208": [0.38, 2.59, 0.01], "O88": [-2.41, -0.61], "O119": [-2.13, 1.37], "Ga11": [0.82, -0.76, 2.83], "O73": [-0.68, -1.62, -2.54], "O187": [1.28, 1.67, -2.38], "O109": [-1.21, -3.0, 0.15], "Zn46": [-0.58, 2.73, -1.78], "O245": [3.03, 1.58, 0.31], "O80": [-3.28, -0.95, 1.19], "O214": [-2.53, 1.69, 2.05], "O212": [0.41, 1.05, 3.65], "Ga3": [-3.05, -2.61, 0.23], "Zn51": [-3.72, 0.29, -1.8], "Ga12": [-2.22, 2.79], "O133": [-3.6, -1.83, -1.39], "Ga2": [-2.36, -2.31, -2.96], "In30": [3.71, 1.45, 2.26], "O230": [4.35, -1.6, 0.21], "O76": [0.41, -1.56, 4.68], "O89": [2.98, -4.05, 0.85], "O111": [2.0, 4.2], "O122": [-2.68, -1.11, 4.24], "Zn55": [-5.18, -0.49, 0.85], "In24": [-1.0, -0.03, 5.31], "In27": [4.72, 2.63, -0.45], "O181": [-2.18, 1.59, 4.77], "O179": [5.46, 0.57, -0.8], "O215": [5.34, 0.13, 2.65], "O105": [4.99, 3.0, 1.62], "Ga10": [-4.95, -3.31, -1.8], "O99": [0.73, 0.64, 6.51], "Zn48": [3.5, -5.5, 1.97], "O79": [-2.24, -0.78, 6.9], "In32": [5.42, 4.04, 3.39], "O126": [4.05, -5.43, 3.9], "O107": [-5.45, -5.27, 1.95]}}], "higher_forms_with_the_passivant": {"charge +1": {"r²SCAN": [{"eV_higher": 0.23, "net_spin_moment_mu_B": 0, "new_bonds_angstrom": {"Ga1–F246": 1.97, "Ga4–F246": 2.13}}]}}, "charges_tried_and_not_held_with_the_passivant": {"r²SCAN": {"0": "an electron lay in the stack's own empty states, wholly or in part"}}, "run_times": ["r²SCAN relaxation in our DFT code, 54 runs (244 to 246 atoms): 64 to 1,120 s each on 16 vCPUs (AMD EPYC, Intel Xeon).", "search of the defect's forms with the learned potential PET-MAD, 6 runs (244 to 246 atoms): 139 to 716 s each on 16 vCPUs (AMD EPYC, Intel Xeon).", "r²SCAN single point with a search for lower states in our DFT code, 10 runs (244 to 246 atoms): 119 to 675 s each on 16 vCPUs (AMD EPYC, Intel Xeon).", "r²SCAN rough single points on the proposed forms in our DFT code, 17 runs (244 to 246 atoms): 72 to 204 s each on 16 vCPUs (AMD EPYC, Intel Xeon).", "relaxations with a learned potential, and not DFT, 13 runs (244 to 246 atoms): 7 to 19 s each on one shared H100.", "HSE06 relaxation in our DFT code (245 atoms): 499 s on 16 vCPUs (AMD EPYC).", "HSE06 single point with a search for lower states in our DFT code, 7 runs (244 to 246 atoms): 33 to 57 s each on one H200.", "HSE06 relaxation in our DFT code, 11 runs (244 to 246 atoms): 17 to 57 s each on one H200.", "HISS single point with a search for lower states in our DFT code, 5 runs (244 to 245 atoms): 61 to 73 s each on one H200.", "TASK single point with a search for lower states in our DFT code, 4 runs (244 to 245 atoms): 170 to 403 s each on 16 vCPUs (AMD EPYC).", "HSE06 relaxation in our DFT code, 2 runs (246 atoms): 22 to 42 s each on one H100.", "HSE06 single point with a search for lower states in our DFT code (246 atoms): 39 s on one H100."]}